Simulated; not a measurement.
{"formula": "Mg5In4Ga", "space_group": "P4/mmm", "property": "optical response and colour of a metal", "method": {"name": "r²SCAN", "program": "dft", "known_error": "In our tests on 21 metals, its reflectance near 633 nm missed the measured one by 4 percentage points in the median, but by 19 to 28 in copper, TiN and AuAl₂, and in an earlier test by 38 in VN."}, "notes": ["The spectrum is that of independent particles, without local fields or spin–orbit coupling. The free electrons' damping isn't calculated, but taken as 0.1 eV. The transitions between bands are smeared by 0.1 eV, and their lifetimes, which would smooth peaks and dips, are left out.", "A reflectance is a flat surface's at normal incidence, and the colour is that of its mirror reflection in daylight. They and ε are means over polarisations. The film is free-standing and has that mean ε, and the sunlight is AM1.5G. The sphere is far smaller than the wavelength, and a value for a range is a mean over photon energy.", "The lowest plasmon is taken as the first energy at which ε₁ rises through zero with an ε₂ under 2, or under 5 if that zero is sharp. The strongest peak of energy loss can lie far higher. Over 8 eV ε₁ often grazes zero, so the plasmon can be many eV wide, and another zero could have counted. Its energy hasn't been tested against measurement."], "caution": "The crystal's structure or ground state is in some doubt; see the notes after the results.", "structure": {"cell": {"a": 3.199, "c": 21.371}, "sites": [["Mg", "1a", 0, 0, 0], ["Mg", "2g", 0, 0, 0.2055], ["Mg", "2g", 0, 0, 0.4134], ["In", "2h", 0.5, 0.5, 0.1028], ["In", "2h", 0.5, 0.5, 0.3086], ["Ga", "1d", 0.5, 0.5, 0.5]], "relaxed_in": "r²SCAN", "starting_structure": "a calculated one from the Alexandria database"}, "values": {"unscreened_plasma_energy_of_free_electrons_eV": 9.1, "least_unscreened_plasma_energy_over_polarisations_eV": 8.29, "polarisation_of_plasmon_and_onset": "across c", "lowest_plasmon_eV": 11.77, "interband_onset_eV": null, "reflectance_percent": {"450 nm": 82, "550 nm": 83, "633 nm": 77, "650 nm": 74}, "permittivity_at_633_nm": {"ε1": -24, "ε2": 36}, "interband_ε2": {"0.5 eV": 19, "0.75 eV": 17, "1 eV": 14, "1.25 eV": 34, "1.5 eV": 13, "2 eV": 32, "3 eV": 8.0, "5 eV": 1.3}, "plasmonic_quality_−ε1/ε2_at_633_nm": 0.66, "colour_CIELAB": {"L*": 92, "a*": -3, "b*": 0, "C*": 3}, "sunlight_absorbed_by_an_opaque_piece_percent": 16, "daylight_through_a_10_nm_film_percent": 12, "width_of_hyperbolic_range_eV": 0.07, "absorption_of_a_small_sphere_in_water_um2_per_um3": {"400 to 700 nm": 6.2, "700 to 1350 nm": 2.8}, "mean_interband_ε2_from_800_to_2500_nm": 19}, "ground_state": {"method": "r²SCAN", "program": "dft", "energy_above_hull_meV_per_atom": 10, "magnetic_order": "none"}, "notes_on_the_results": {"notes": ["The free electrons' plasma energy is 9.10 eV (9.5 across c and 8.3 along c). The plasmon is given for light polarised across c, where the crystal conducts best. With the transitions between bands, the lowest plasmon lies at 11.77 eV, where that polarisation's ε₁ rises through zero and ε₂, with the free electrons' part, is 0.08. By axis, the lowest plasmons are: none under 8 eV across c and 1.63 eV along c.", "Up to 8 eV, the mean ε₂ of the transitions between bands has local peaks of 38 at 1.2 eV and 35 at 2.0 eV. For light polarised across c, the ε₂ of the transitions between bands is already over 1 at 0.3 eV, the lowest energy that is looked at, so no onset is given. A clear window, in which it stays under 1 just above the plasmon, is looked for only where the plasmon lies under 5 eV.", "At 633 nm, by axis, ε is −32 + 29i across c and −6.9 + 49i along c. Depending on the polarisation, it reflects 80% across c and 69% along c, a contrast of 11 points.", "Between 0.5 and 5 eV, a small sphere of it in water absorbs with its most prominent peak at 1.60 eV, where its cross-section for each volume is 15 μm² per μm³ and ε is −3.6 + 4.3i for the polarisation that absorbs most. By 5 eV that cross-section has risen further, to 89. The sphere's plasmon needs ε₁ near −3.5 and a small ε₂.", "From 1.67 eV to 1.74 eV the crystal is hyperbolic: ε₁ is negative for one polarisation and positive for another, and in both larger in size than ε₂. The loss matters least at 1.72 eV, where ε is −28 + 22i across c and 15 + 13i along c. Its lower end is set by the positive ε₁, and just beyond it ε is 5.4 + 6.4i along c. Its upper end is set by the positive ε₁, and just beyond it ε is 19 + 20i along c.", "The remaining notes are on the crystal's structure and ground state.", "The crystal's relaxation moved far from the starting structure."]}, "run_times": {"this_property": ["r²SCAN single point with independent-particle optics (10 atoms, 256 k-points, 64-point k-mesh for the optics, 123 bands, k·p interpolation between the k-points): 2.7 min on 4 vCPUs (AMD EPYC)."]}}